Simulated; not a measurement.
{"formula": "Ca2Fe3O8", "space_group": "P-1", "property": "surface energy and band edges", "of": {"face": "(0 1 -1)", "termination": "O, with O at 0.65 Å and Ca at 0.80 Å beneath it as cut"}, "method": {"name": "r²SCAN+U (U = 2.5 eV on Fe) on a slab, with HSE06 for the band edges that are marked so", "program": "dft", "known_error": "Magnets with a gap are untested, and on ten faces of other crystals ionisation energies were on average 0.8 eV too low in r²SCAN and 0.4 eV off in HSE06, and up to 1.7 and 1.1 too low. No slab in those tests had a U."}, "notes": ["The slab was started in the crystal's magnetic order, and no other was tried at the face.", "The moments are sizes, for each element's outermost atoms, however deep those lie. Each is within a sphere whose radius is about 0.4 of its atom's shortest bond, so a change in that bond at the face changes the value by that alone.", "The cut breaks 6.8 Ca–O (2.35 Å) and 6.8 Fe–O (1.80 Å) bonds per nm², for the two new faces together.", "In the slab's middle, the orbitals that have a U started from the crystal's own filling. Near its faces they went on from a thinner slab's, which had started from that too. The free atoms were slightly shaken. The outer ions' other fillings weren't searched, and one may lie lower.", "The slab is bare and stoichiometric. A learned potential (PET-OMat) chose its cut and starting positions, from which r²SCAN+U relaxed it, with its middle held. A reconstruction may have been missed.", "The remaining notes are on the crystal's structure and ground state.", "In our tests on oxides, the gap in r²SCAN with a U missed measured ones by 0.5 eV on average, and was about as often too wide as too narrow.", "r²SCAN+U can choose the wrong magnetic order, or give one to a crystal that really has none."], "caution": "Some of these results are doubtful; see the notes after them.", "structure": {"cell": {"a": 4.946, "b": 6.237, "c": 6.28, "alpha": 118.71, "beta": 107.32, "gamma": 93.69}, "sites": [["Ca", "2i", 0.1603, 0.7292, 0.4462], ["Fe", "1a", 0, 0, 0], ["Fe", "2i", 0.4898, 0.288, 0.0242], ["O", "2i", 0.0971, 0.1014, 0.7905], ["O", "2i", 0.1312, 0.6707, 0.7983], ["O", "2i", 0.3872, 0.1674, 0.2171], ["O", "2i", 0.4591, 0.6433, 0.211]], "relaxed_in": "r²SCAN+U (U = 2.5 eV on Fe)", "starting_structure": "a calculated one from the Materials Project", "slab": {"atoms": 78, "thickness_A": 16.0, "surface_cell": {"a": 4.95, "b": 11.93, "gamma": 88.1}}}, "values": {"surface_energy_J_per_m2": 1.01, "ionisation_energy_eV": 5.98, "electron_affinity_eV": 4.99, "ionisation_energy_hse06_eV": 6.65, "electron_affinity_hse06_eV": 4.54, "gap_at_face_eV": 1.0, "tensile_surface_stress_averaged_over_directions_N_per_m": 1.2, "outer_atoms_move_out_from_slab_middle_A": {"O": -0.13}, "moment_within_spheres_of_topmost_atoms_μB": {"Fe": 2.94}, "their_moment_within_spheres_in_the_crystal_μB": {"Fe": 3.15}}, "ground_state": {"method": "r²SCAN+U", "program": "dft", "energy_above_hull_meV_per_atom": 40, "magnetic_order": "antiferromagnetic"}, "notes_on_the_results": {"notes": ["In HSE06 the crystal and the slab may have their open shells in different states, so its band edges are less sure."]}, "run_times": {"this_property": ["The learned potential PET-OMat, first guess at the structure, which DFT may not use (26 atoms): 11 s on 4 vCPUs (AMD EPYC).", "The learned potential PET-OMat, screening and relaxations of candidate slabs, 4 runs: from 42 s (at most 96 atoms, 1 face) to 7.6 min (at most 200 atoms, 7 faces) on 16 vCPUs (AMD EPYC), summing to 17 min.", "r²SCAN+U relaxation in a fixed cell, 10 runs (spin-polarised): from 38 s (26 atoms, 48 k-points, 6 steps) to 10 min (104 atoms, 6 k-points, cell with vacuum, 7 steps) on 16 vCPUs, summing to 31 min.", "r²SCAN+U single point, 13 runs (spin-polarised): from 15 s (26 atoms, 48 k-points) to 4.2 min (156 atoms, 6 k-points, cell with vacuum) on 16 vCPUs, summing to 16 min.", "r²SCAN+U single point with band energies, 4 runs (spin-polarised): from 9 s (26 atoms, 30 k-points, bands at 1 k-point) to 14 min (156 atoms, 6 k-points, bands at 17 k-points, cell with vacuum) on 16 vCPUs, summing to 22 min.", "HSE06 single point with band energies (26 atoms, 30 k-points, bands at 5 k-points, spin-polarised): 59 s on 16 vCPUs (AMD EPYC).", "HSE06 single point (104 atoms, 2 k-points, spin-polarised, cell with vacuum): 81 min on 32 vCPUs (AMD EPYC).", "HSE06 single point, 2 runs (spin-polarised, cell with vacuum): 51 min (26 atoms, 12 k-points) and 2.1 h (52 atoms, 6 k-points) on 16 vCPUs (AMD EPYC).", "Together these used 113 vCPU-hours.", "These runs were for 3 cuts of its faces together."]}}